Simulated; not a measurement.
{"material": "Bi₂Te₂Se on In₂Se₃-oct", "family": "stacked monolayers of unlike semiconductors", "design": {"first": "In2Se3-oct", "second": "Bi2Te2Se"}, "what": "The band offsets of one monolayer on another. The barrier for an electron is the second sheet's conduction edge less the first's, and for a hole the first's valence edge less the second's. Where a sheet's two faces are of different elements, the one named last faces the other sheet. A polar sheet's free structure may be given either way up. No sheet's stability was tested. Structures are Cartesian, in Å.", "method": "The programs are VASP 6.6.1 (our patched build r9) and our DFT code, both without spin polarisation. Each free sheet is relaxed in r²SCAN+rVV10 in VASP, within its structure type, after a rough relaxation in PBEsol. Its band edges against the vacuum are from HSE06 in VASP, plus a shift by spin–orbit coupling. Its r²SCAN edges, which are given for comparison, are also VASP's, without the coupling. For In₂Se₃-oct, the spin–orbit shift is from r²SCAN in VASP. The rise in the vacuum level across In₂Se₃-oct is from HSE06 in VASP, without the coupling. For Bi₂Te₂Se, the spin–orbit shift is the difference between HSE06's bands with and without the coupling, in our DFT code. That sheet's bands are then interpolated onto a finer k-mesh, with the help of r²SCAN's bands with the coupling, also from our DFT code. A slightly strained common cell gives the spacing, the binding and the dipole that joining makes, which is added to the offsets. The stack is relaxed in r²SCAN+rVV10 in VASP, with no dipole correction, and then in our DFT code, with a dipole correction, to forces of 0.03 eV/Å. Its binding and dipole are from single points in r²SCAN+rVV10 in our DFT code, with a dipole correction and without spin–orbit coupling. The common cell stands for a twisted or incommensurate stack, on which the spacing and binding depend. The sheets' mixing of states and screening of each other are left out, as are excitons, and an alloy is one ordered cell. The check against measurements used only VASP, with spin–orbit shifts from r²SCAN, so the steps in our DFT code are untested against measurement.", "check_against_measurements": {"summary": "No barrier for electrons was scored against a measurement in this family. Five between dichalcogenides of Mo, W or Pt were missed by 0.07 eV on average (Baranowski 2017, Li 2021, Catanzaro 2023, Zhao 2024, Zhang 2025). The one that was found for another sheet, from MoS₂ into BN, is converted from two measurements for holes that disagree (Xing 2020, Huberich 2026), and the calculation is 1.3 eV under their mean. The barrier for holes failed its check, mostly through doubtful measurements that it missed by up to 2.8 eV, as from WSe₂ into SnS₂ (Zribi 2019). It was 0.4 to 0.5 eV too small into BN from three dichalcogenides (Ulstrup 2019, Sushko 2020, Magorrian 2022), and 0.4 too large from MoSe₂ into PbI₂ (Xiao 2020). From WS₂ into GaS it is 0.97 eV, against 0.58 for stoichiometric GaS and 0.92 for a sulphur-poor film (Lu 2021). The least change below is a guess from those misses. No binding energy was checked.", "properties": {"barrier for electrons": {"bar": "unchecked", "least_change_taken_as_resolved": "0.6 eV"}}, "failed": {"barrier for holes": "an error in a change of 1.12 eV, against a bar of 0.35 and 1.07 for predicting no change, mostly through three doubtful measurements among nine"}}, "caution": "Some of these results are doubtful; see the notes after them.", "first": {"name": "In2Se3-oct", "formula": "In2Se3", "structure_type": "the polar α form, whose octahedral In is nearer the other sheet for oct, and whose tetrahedral In for tet", "edges_against_the_facing_vacuum_eV": {"r2SCAN": {"valence": -6.705, "conduction": -5.499}, "HSE06": {"valence": -6.989, "conduction": -5.432}, "HSE06_with_spin_orbit_shift": {"valence": -6.934, "conduction": -5.43}}, "edges_in_this_cell's_zone": ["Γ", "Γ"], "gap_eV": 1.504, "least_direct_gap_eV": 1.504, "vacuum_rise_from_far_to_facing_side_eV": 1.433, "before_relaxing": {"symbols": ["Se", "In", "Se", "In", "Se"], "cell": [[4.0348, 0.0, 0.0], [-2.0174, 3.494239, 0.0], [0.0, 0.0, 20.217328]], "positions": [[0.0, 0.0, 7.0], [0.0, 2.329493, 8.199109], [0.0, 2.329493, 10.819109], [2.0174, 1.164746, 12.018218], [0.0, 0.0, 13.217328]]}, "relaxed": {"symbols": ["Se", "In", "Se", "In", "Se"], "cell": [[4.032916, 0.0, 0.0], [-2.016458, 3.492607, 0.0], [0.0, 0.0, 20.744168]], "positions": [[0.0, 0.0, 7.0], [-0.0, 2.328405, 8.237844], [-0.0, 2.328405, 10.748834], [2.016458, 1.164202, 12.42927], [0.0, 0.0, 13.744168]]}}, "second": {"name": "Bi2Te2Se", "formula": "Bi2Te2Se", "structure_type": "five planes, like Bi₂Te₃", "edges_against_the_facing_vacuum_eV": {"r2SCAN": {"valence": -5.644, "conduction": -4.463}, "HSE06": {"valence": -5.813, "conduction": -4.451}, "HSE06_with_spin_orbit_shift": {"valence": -5.609, "conduction": -5.103}}, "edges_in_this_cell's_zone": ["0.14 Å⁻¹ from Γ", "Γ"], "gap_eV": 0.506, "least_direct_gap_eV": 0.747, "vacuum_rise_from_far_to_facing_side_eV": 0.0, "before_relaxing": {"symbols": ["Te", "Bi", "Se", "Bi", "Te"], "cell": [[4.5, 0.0, 0.0], [-2.25, 3.897114, 0.0], [0.0, 0.0, 19.19308]], "positions": [[0.0, 0.0, 7.0], [0.0, 2.598076, 8.5], [2.25, 1.299038, 9.59654], [0.0, 0.0, 10.69308], [0.0, 2.598076, 12.19308]]}, "relaxed": {"symbols": ["Te", "Bi", "Se", "Bi", "Te"], "cell": [[4.287766, 0.0, 0.0], [-2.143883, 3.713314, 0.0], [0.0, 0.0, 21.246226]], "positions": [[0.0, 0.0, 7.0], [0.0, 2.475543, 8.760946], [2.143883, 1.237771, 10.623113], [-0.0, 0.0, 12.48528], [0.0, 2.475543, 14.246226]]}}, "alignment": "type II, with electrons in In₂Se₃-oct and holes in Bi₂Te₂Se, 0.40 eV apart", "barriers_from_first_into_second_eV": {"electron": 0.105, "hole": -1.102}, "stack": {"principal_strains": [[0.0108, 0.0108], [-0.0105, -0.0105]], "spacing_A": 3.442, "rigid_binding_meV_per_A2": 14.02, "rise_of_second_sheet_by_the_dipole_eV": -0.222, "before_relaxing": {"symbols": ["Se", "In", "Se", "In", "Se", "Se", "In", "Se", "In", "Se", "Se", "In", "Se", "In", "Se", "Se", "In", "Se", "In", "Se", "Se", "In", "Se", "In", "Se", "Se", "In", "Se", "In", "Se", "Se", "In", "Se", "In", "Se", "Se", "In", "Se", "In", "Se", "Se", "In", "Se", "In", "Se", "Se", "In", "Se", "In", "Se", "Se", "In", "Se", "In", "Se", "Se", "In", "Se", "In", "Se", "Se", "In", "Se", "In", "Se", "Te", "Bi", "Se", "Bi", "Te", "Te", "Bi", "Se", "Bi", "Te", "Te", "Bi", "Se", "Bi", "Te", "Te", "Bi", "Se", "Bi", "Te", "Te", "Bi", "Se", "Bi", "Te", "Te", "Bi", "Se", "Bi", "Te", "Te", "Bi", "Se", "Bi", "Te", "Te", "Bi", "Se", "Bi", "Te", "Te", "Bi", "Se", "Bi", "Te", "Te", "Bi", "Se", "Bi", "Te", "Te", "Bi", "Se", "Bi", "Te", "Te", "Bi", "Se", "Bi", "Te"], "cell": [[14.6979, 0.0, 0.0], [-7.348949, 12.728755, 0.0], [0.0, 0.0, 31.419394]], "positions": [[-3.391822, 11.74962, 7.0], [-1.695911, 10.117728, 8.237844], [-1.695911, 10.117728, 10.748834], [-3.957127, 9.464972, 12.42927], [-3.391822, 11.74962, 13.744168], [0.565305, 10.770485, 7.0], [2.261216, 9.138593, 8.237844], [2.261216, 9.138593, 10.748834], [0.0, 8.485837, 12.42927], [0.565305, 10.770485, 13.744168], [4.522431, 9.79135, 7.0], [6.218343, 8.159458, 8.237844], [6.218343, 8.159458, 10.748834], [3.957127, 7.506702, 12.42927], [4.522431, 9.79135, 13.744168], [8.479558, 8.812215, 7.0], [10.17547, 7.180323, 8.237844], [10.17547, 7.180323, 10.748834], [7.914254, 6.527567, 12.42927], [8.479558, 8.812215, 13.744168], [-2.261215, 7.83308, 7.0], [-0.565303, 6.201188, 8.237844], [-0.565303, 6.201188, 10.748834], [-2.826519, 5.548432, 12.42927], [-2.261215, 7.83308, 13.744168], [1.695912, 6.853945, 7.0], [3.391824, 5.222053, 8.237844], [3.391824, 5.222053, 10.748834], [1.130608, 4.569297, 12.42927], [1.695912, 6.853945, 13.744168], [5.653039, 5.87481, 7.0], [7.348951, 4.242918, 8.237844], [7.348951, 4.242918, 10.748834], [5.087735, 3.590162, 12.42927], [5.653039, 5.87481, 13.744168], [9.610166, 4.895675, 7.0], [11.306078, 3.263783, 8.237844], [11.306078, 3.263783, 10.748834], [9.044862, 2.611027, 12.42927], [9.610166, 4.895675, 13.744168], [-1.130607, 3.91654, 7.0], [0.565304, 2.284648, 8.237844], [0.565304, 2.284648, 10.748834], [13.001989, 1.631892, 12.42927], [-1.130607, 3.91654, 13.744168], [2.826519, 2.937405, 7.0], [4.522431, 1.305513, 8.237844], [4.522431, 1.305513, 10.748834], [2.261215, 0.652757, 12.42927], [2.826519, 2.937405, 13.744168], [6.783646, 1.95827, 7.0], [8.479558, 0.326378, 8.237844], [8.479558, 0.326378, 10.748834], [-1.130607, 12.402377, 12.42927], [6.783646, 1.95827, 13.744168], [10.740773, 0.979135, 7.0], [5.087736, 12.075998, 8.237844], [5.087736, 12.075998, 10.748834], [2.82652, 11.423242, 12.42927], [10.740773, 0.979135, 13.744168], [0.0, 0.0, 7.0], [-5.653038, 11.096863, 8.237844], [-5.653038, 11.096863, 10.748834], [6.783647, 10.444107, 12.42927], [0.0, 0.0, 13.744168], [11.333425, 2.291459, 24.419394], [10.1086, 0.17, 22.658448], [8.883775, 2.291459, 20.796281], [11.333425, 2.291459, 18.934114], [10.1086, 0.17, 17.173168], [7.658951, 8.655837, 24.419394], [6.434125, 6.534377, 22.658448], [5.209301, 8.655837, 20.796281], [7.658951, 8.655837, 18.934114], [6.434125, 6.534377, 17.173168], [7.65895, 4.412918, 24.419394], [6.434125, 2.291459, 22.658448], [5.209301, 4.412919, 20.796281], [7.65895, 4.412918, 18.934114], [6.434125, 2.291459, 17.173168], [7.65895, 0.17, 24.419394], [-0.914824, 10.777295, 22.658448], [5.2093, 0.17, 20.796281], [7.65895, 0.17, 18.934114], [-0.914824, 10.777295, 17.173168], [3.984476, 10.777296, 24.419394], [2.75965, 8.655836, 22.658448], [1.534826, 10.777296, 20.796281], [3.984476, 10.777296, 18.934114], [2.75965, 8.655836, 17.173168], [3.984475, 6.534377, 24.419394], [2.75965, 4.412918, 22.658448], [1.534826, 6.534378, 20.796281], [3.984475, 6.534377, 18.934114], [2.75965, 4.412918, 17.173168], [3.984475, 2.291459, 24.419394], [2.75965, 0.17, 22.658448], [1.534825, 2.291459, 20.796281], [3.984475, 2.291459, 18.934114], [2.75965, 0.17, 17.173168], [0.310001, 8.655837, 24.419394], [-0.914825, 6.534377, 22.658448], [-2.139649, 8.655837, 20.796281], [0.310001, 8.655837, 18.934114], [-0.914825, 6.534377, 17.173168], [0.31, 4.412918, 24.419394], [-0.914825, 2.291459, 22.658448], [-2.13965, 4.412919, 20.796281], [0.31, 4.412918, 18.934114], [-0.914825, 2.291459, 17.173168], [0.31, 0.17, 24.419394], [6.434126, 10.777295, 22.658448], [12.55825, 0.17, 20.796281], [0.31, 0.17, 18.934114], [6.434126, 10.777295, 17.173168], [-3.364474, 10.777296, 24.419394], [-4.5893, 8.655836, 22.658448], [-5.814124, 10.777296, 20.796281], [-3.364474, 10.777296, 18.934114], [-4.5893, 8.655836, 17.173168], [-3.364475, 6.534377, 24.419394], [10.1086, 4.412918, 22.658448], [8.883776, 6.534378, 20.796281], [-3.364475, 6.534377, 18.934114], [10.1086, 4.412918, 17.173168]]}, "relaxed": {"symbols": ["Se", "In", "Se", "In", "Se", "Se", "In", "Se", "In", "Se", "Se", "In", "Se", "In", "Se", "Se", "In", "Se", "In", "Se", "Se", "In", "Se", "In", "Se", "Se", "In", "Se", "In", "Se", "Se", "In", "Se", "In", "Se", "Se", "In", "Se", "In", "Se", "Se", "In", "Se", "In", "Se", "Se", "In", "Se", "In", "Se", "Se", "In", "Se", "In", "Se", "Se", "In", "Se", "In", "Se", "Se", "In", "Se", "In", "Se", "Te", "Bi", "Se", "Bi", "Te", "Te", "Bi", "Se", "Bi", "Te", "Te", "Bi", "Se", "Bi", "Te", "Te", "Bi", "Se", "Bi", "Te", "Te", "Bi", "Se", "Bi", "Te", "Te", "Bi", "Se", "Bi", "Te", "Te", "Bi", "Se", "Bi", "Te", "Te", "Bi", "Se", "Bi", "Te", "Te", "Bi", "Se", "Bi", "Te", "Te", "Bi", "Se", "Bi", "Te", "Te", "Bi", "Se", "Bi", "Te", "Te", "Bi", "Se", "Bi", "Te"], "cell": [[14.6979, 0.0, 0.0], [-7.348949, 12.728755, 0.0], [0.0, 0.0, 31.491812]], "positions": [[-3.39319, 11.734091, 7.038836], [-1.680081, 10.122857, 8.253643], [-1.697888, 10.094344, 10.767462], [-3.975996, 9.456264, 12.451041], [-3.362563, 11.730842, 13.732131], [0.577648, 10.747892, 7.025915], [2.266221, 9.121646, 8.259464], [2.257139, 9.133443, 10.773627], [0.001977, 8.479737, 12.456188], [0.600539, 10.775273, 13.721049], [4.521002, 9.782673, 7.042522], [6.216364, 8.14083, 8.246408], [6.195567, 8.171009, 10.76001], [3.937363, 7.503118, 12.438402], [4.517764, 9.785952, 13.744933], [8.472195, 8.821954, 7.042307], [10.179851, 7.189853, 8.2362], [10.167826, 7.189728, 10.748639], [7.875753, 6.536527, 12.376123], [8.448369, 8.794512, 13.731669], [-2.254495, 7.84212, 7.034057], [-0.572432, 6.209567, 8.259755], [-0.560079, 6.201779, 10.773986], [-2.833944, 5.568772, 12.408021], [-2.274169, 7.839521, 13.742975], [1.685598, 6.849282, 7.035576], [3.376791, 5.209489, 8.24042], [3.374571, 5.218934, 10.753219], [1.131785, 4.557943, 12.449993], [1.689895, 6.837585, 13.756324], [5.628972, 5.874311, 7.013706], [7.344595, 4.237531, 8.19055], [7.336353, 4.243016, 10.700355], [5.074731, 3.556598, 12.359685], [5.626185, 5.829372, 13.679708], [9.61242, 4.913452, 7.003449], [11.296499, 3.272926, 8.217585], [11.326444, 3.273296, 10.728934], [9.054925, 2.616965, 12.329989], [9.574358, 4.906976, 13.650807], [-1.124469, 3.927935, 7.03465], [0.547576, 2.286107, 8.26137], [0.575654, 2.279948, 10.776299], [13.0262, 1.648718, 12.433206], [-1.148054, 3.943677, 13.73133], [2.807422, 2.925487, 7.033015], [4.523474, 1.302897, 8.226286], [4.513375, 1.276287, 10.738249], [2.266168, 0.622558, 12.452138], [2.838271, 2.90551, 13.718859], [6.78116, 1.941785, 6.998801], [8.48853, 0.318022, 8.209801], [8.491154, 0.308377, 10.720493], [-1.115291, 12.368443, 12.389056], [6.807969, 1.940179, 13.63636], [10.760353, 0.973141, 7.0204], [5.087045, 12.063553, 8.256509], [5.100217, 12.079338, 10.77086], [2.850905, 11.431367, 12.420055], [10.749502, 1.017434, 13.681535], [0.001608, -0.00404, 7.052026], [-5.648977, 11.098319, 8.267607], [-5.66034, 11.087871, 10.783648], [6.774983, 10.452217, 12.461734], [0.001412, 0.006923, 13.755897], [11.328265, 2.287887, 24.476627], [10.112728, 0.164418, 22.700009], [8.884886, 2.28587, 20.8205], [11.339119, 2.276894, 18.953233], [10.085632, 0.15698, 17.174982], [7.671675, 8.655412, 24.48472], [6.442345, 6.546327, 22.700341], [5.225061, 8.663559, 20.821221], [7.676521, 8.668587, 18.935547], [6.47098, 6.553084, 17.172834], [7.665599, 4.41749, 24.4738], [6.429372, 2.297322, 22.703215], [5.206285, 4.431055, 20.815177], [7.667811, 4.42409, 18.972233], [6.424727, 2.316665, 17.199277], [7.654513, 0.173361, 24.471986], [-0.918813, 10.783274, 22.692497], [5.190392, 0.182395, 20.823834], [7.646656, 0.168235, 18.954855], [-0.941901, 10.794173, 17.14581], [3.980016, 10.769785, 24.477221], [2.765628, 8.659215, 22.68737], [1.53264, 10.770952, 20.804229], [3.986669, 10.768806, 18.926293], [2.762628, 8.668144, 17.128772], [3.986576, 6.54002, 24.467526], [2.755627, 4.417572, 22.692247], [1.535151, 6.540919, 20.788549], [3.989456, 6.550494, 18.92539], [2.772399, 4.437769, 17.146304], [3.981524, 2.309656, 24.47749], [2.751682, 0.176426, 22.702984], [1.521288, 2.294796, 20.82671], [3.970868, 2.308828, 18.946697], [2.748135, 0.193092, 17.148948], [0.311944, 8.658132, 24.460546], [-0.912801, 6.538413, 22.684781], [-2.136266, 8.66724, 20.803387], [0.308766, 8.657994, 18.905161], [-0.90861, 6.52283, 17.126403], [0.306732, 4.421911, 24.467748], [-0.913962, 2.285958, 22.698817], [-2.131244, 4.406831, 20.808487], [0.310822, 4.415657, 18.914022], [-0.91893, 2.27035, 17.14686], [0.306161, 0.175514, 24.490026], [6.441849, 10.780089, 22.703177], [12.562804, 0.153084, 20.835122], [0.307513, 0.169847, 18.925714], [6.44273, 10.776514, 17.141251], [-3.357179, 10.787922, 24.480411], [-4.584448, 8.669048, 22.698926], [-5.810679, 10.790459, 20.843797], [-3.368581, 10.789303, 18.92663], [-4.572398, 8.658229, 17.147928], [-3.35208, 6.536545, 24.469657], [10.115821, 4.415749, 22.700795], [8.904389, 6.55061, 20.822917], [-3.347369, 6.537909, 18.931751], [10.12237, 4.38947, 17.189567]]}}, "notes_on_the_results": {"warnings": ["One barrier is too near zero for this method to settle the type of alignment."]}, "run_times": ["HSE06 bands of a free sheet in our DFT code, on 12×12 k-points (5 atoms): 20 s on 16 vCPUs (Intel Xeon).", "HSE06 bands of a free sheet with spin–orbit coupling in our DFT code, on 12×12 k-points (5 atoms): 940 s on 16 vCPUs (Intel Xeon).", "r²SCAN bands of a free sheet with spin–orbit coupling in our DFT code, on 24×24 k-points (5 atoms): 44 s on 16 vCPUs (AMD EPYC).", "relaxation in r²SCAN+rVV10, in our DFT code (125 atoms): 124 s on 16 vCPUs (AMD EPYC).", "single point in r²SCAN+rVV10, in our DFT code, 3 runs (60 to 125 atoms): 46 to 87 s each on 16 vCPUs (AMD EPYC)."]}